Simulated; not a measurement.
{"material": "amorphous Bi₅₈Hf₂₄Ta₁₈ oxide", "family": "optical oxide films and glasses", "design": {"base": "Bi", "second": "Hf", "second_percent": 24, "third": "Ta", "third_percent": 18, "fourth": null, "fourth_percent": 0}, "nominal_atomic_percent": {"Bi": 20.71, "Hf": 8.57, "O": 64.29, "Ta": 6.43}, "method": "One cell of this glass, which learned potentials quenched from the melt and DFT then relaxed. One cell's values scatter about the glass's. Springs kept the hot anions from pairing. So fast a quench leaves more disorder than a real glass has, and the composition may really crystallise or unmix. VASP then calculated the cells in r²SCAN+rVV10 at one k-point, without spin. A cell counts as relaxed if no force is over 0.15 eV/Å. A learned potential proposes how the ions follow a strain or a field, and directions in which it slides are pinned. That can leave one cell's modulus a fifth too high. The moduli are Voigt's averages, an upper bound. Neighbours are counted within 1.32 times the cation's usual distance to its three nearest anions, and their means are over the cations. The mean bond length averages each kind of bond's median. The formation energy is from the elements' crystals and molecules, whose runs had their own cutoff and k-meshes, with no correction. The electrons' responses are plain r²SCAN's. ε∞ and the Born charges are from our DFT code, by perturbation theory on a 3×3×3 mesh, and the ions' part of κ from its r²SCAN+rVV10 forces at one k-point. For the charges and the ions' part, our DFT code first relaxed each cell's atoms and volume again, in r²SCAN+rVV10. ε∞, the other values and any relaxed structure shown are of the cells as VASP had relaxed them. The spectrum is VASP's, of independent electrons on a 2×2×2 mesh, with the empty bands raised by HSE06's shift. Tauc's line is fitted where α is 30,000 to 200,000 per cm, and no gap is given where it ends well below the cells' lowest transitions. The index is at 633 nm, from our DFT code's ε∞, with that spectrum's dispersion.", "check_against_measurements": {"summary": "Against measurements on dense films and bulk glasses of oxides and oxynitrides, this method's mean error, and its root-mean-square error in a change, were: density 1% low and 5% (45 cases); Young's modulus 18% low and 21% (29 cases); index 1% high and 3% (34 cases); dielectric constant κ 3% low and 37% (76 cases); Tauc gap 13% low and 23% (31 cases, and 1 with no value). Over amorphous materials of all sorts, they were 1% high and 2% for 50 bond lengths, and 1% high and 13% for 53 coordination numbers. No formation energy or thermal conductivity was compared. Those cases had ε∞, the Born charges and the forces from VASP, so the index and κ with our DFT code's haven't been compared with measurements.", "properties": {"density": {"bar": "met", "least_change_taken_as_resolved": "12%"}, "Young's modulus": {"bar": "missed, with an error in a change of 21% (23% among films), against a bar of 11% and 64% for predicting no change", "least_change_taken_as_resolved": "26%"}, "refractive index": {"bar": "missed, with an error in a change of 4.1% among films, against a bar of 3.5% and 19% for predicting no change", "least_change_taken_as_resolved": "7%"}, "dielectric constant κ": {"bar": "missed, with an error in a change of 37% (45% among films), against a bar of 15% and 90% for predicting no change", "least_change_taken_as_resolved": "57%"}, "Tauc gap": {"bar": "missed, with an error in a change of 23%, against a bar of 9% and 39% for predicting no change", "least_change_taken_as_resolved": "26%"}, "mean bond length": {"bar": "missed, with an error in a change of 2.7% among films, against a bar of 2% and 22% for predicting no change", "least_change_taken_as_resolved": "4%"}, "mean coordination number": {"bar": "missed, with an error in a change of 13% (15% among films), against a bar of 10% and 69% for predicting no change", "least_change_taken_as_resolved": "17%"}}}, "atoms_in_the_cell": {"Bi": 21, "Hf": 8, "O": 65, "Ta": 7}, "density_g_per_cm3": 8.76, "youngs_modulus_gpa": 66.931, "mean_coordination": 5.583, "mean_bond_length_angstrom": 2.169, "formation_energy_ev_per_atom": -2.319, "static_dielectric_constant": 23.066, "refractive_index": 2.295, "tauc_gap_ev": 3.721, "bulk_modulus_gpa": 56.247, "shear_modulus_gpa": 25.709, "electronic_dielectric_constant": 4.976, "hse06_gap_between_levels_at_gamma_ev": 3.829, "failures": [], "structure_from_the_learned_potential": {"cubic_cell_side_angstrom": 11.596, "positions_angstrom": {"Bi": [[10.948, 3.871, 8.406], [5.76, 0.699, 11.09], [9.833, 6.045, 11.203], [1.165, 9.714, 0.628], [9.815, 2.991, 3.145], [6.138, 4.443, 11.183], [10.806, 9.307, 9.332], [4.405, 7.696, 0.832], [8.002, 0.28, 4.529], [10.4, 0.468, 7.267], [5.125, 4.035, 7.948], [3.465, 4.698, 2.921], [10.566, 1.214, 11.181], [5.575, 7.133, 5.551], [2.431, 9.587, 7.306], [7.554, 5.89, 2.421], [4.069, 1.735, 5.488], [10.99, 6.904, 6.128], [2.199, 1.762, 8.742], [10.156, 9.203, 3.3], [1.475, 4.48, 11.217]], "Hf": [[5.937, 2.563, 2.365], [0.715, 3.061, 5.241], [5.528, 8.687, 9.286], [1.34, 0.306, 3.591], [7.006, 3.728, 5.138], [6.055, 0.12, 7.883], [8.307, 9.417, 6.937], [2.537, 5.743, 6.005]], "O": [[5.578, 4.96, 1.549], [11.264, 7.829, 1.863], [1.148, 6.695, 4.146], [9.343, 9.949, 5.346], [0.281, 10.857, 2.115], [4.172, 9.077, 4.14], [5.836, 0.522, 2.175], [7.593, 11.124, 11.548], [9.07, 8.721, 11.043], [8.286, 9.044, 2.194], [0.113, 2.389, 7.018], [7.598, 3.837, 2.944], [6.693, 5.703, 4.5], [2.806, 11.251, 0.617], [2.64, 5.881, 8.03], [9.774, 5.359, 2.048], [10.933, 4.19, 10.929], [7.679, 0.095, 6.587], [11.298, 10.887, 10.832], [2.458, 4.028, 4.758], [5.348, 10.701, 9.575], [1.001, 1.778, 11.208], [3.474, 2.025, 10.46], [11.277, 1.552, 4.17], [2.538, 8.398, 2.044], [3.688, 6.486, 4.155], [0.295, 10.654, 7.802], [1.496, 8.515, 8.843], [6.64, 7.051, 8.713], [1.056, 5.395, 1.643], [1.639, 1.787, 2.243], [9.006, 5.57, 9.29], [7.638, 7.592, 6.251], [3.411, 11.581, 3.459], [6.355, 10.553, 4.402], [6.373, 1.553, 9.239], [4.558, 5.338, 6.364], [5.022, 3.645, 3.883], [9.256, 10.527, 8.438], [11.251, 4.322, 3.931], [2.361, 7.837, 6.013], [1.345, 3.638, 9.128], [7.883, 5.405, 0.212], [3.343, 2.882, 7.299], [6.446, 9.64, 7.681], [4.319, 0.204, 7.012], [10.446, 1.689, 9.134], [5.434, 9.507, 1.613], [1.883, 1.331, 5.297], [0.665, 4.969, 6.407], [4.082, 2.508, 1.442], [10.096, 7.186, 4.166], [5.918, 2.647, 6.581], [9.579, 5.516, 6.6], [3.811, 5.928, 10.642], [1.393, 9.82, 4.347], [3.982, 8.175, 8.173], [6.764, 2.611, 0.461], [1.101, 6.419, 10.393], [7.142, 4.812, 7.048], [6.332, 8.229, 11.19], [8.883, 2.962, 5.052], [6.57, 1.834, 4.24], [3.686, 8.528, 10.661], [9.493, 7.955, 7.824]], "Ta": [[2.638, 1.49, 0.65], [5.023, 10.639, 3.08], [2.457, 8.31, 3.972], [11.402, 6.147, 2.772], [2.708, 7.017, 9.492], [7.676, 9.339, 0.428], [8.143, 6.29, 7.751]]}}, "structure_relaxed_by_dft": {"cubic_cell_side_angstrom": 11.547, "positions_angstrom": {"Bi": [[10.827, 3.833, 8.419], [5.743, 0.763, 11.015], [9.815, 6.057, 11.184], [1.15, 9.615, 0.625], [9.764, 2.984, 3.084], [6.113, 4.501, 11.122], [10.756, 9.234, 9.3], [4.436, 7.645, 0.79], [8.025, 0.328, 4.487], [10.317, 0.446, 7.222], [5.117, 3.941, 7.96], [3.443, 4.655, 2.878], [10.464, 1.187, 11.163], [5.525, 7.118, 5.579], [2.399, 9.573, 7.237], [7.526, 5.929, 2.457], [4.004, 1.752, 5.417], [10.955, 6.857, 6.106], [2.149, 1.721, 8.644], [10.168, 9.196, 3.314], [1.466, 4.415, 11.159]], "Hf": [[5.93, 2.566, 2.346], [0.679, 3.037, 5.23], [5.506, 8.705, 9.207], [1.338, 0.29, 3.578], [6.965, 3.703, 5.14], [6.017, 0.204, 7.782], [8.262, 9.386, 6.896], [2.551, 5.673, 5.996]], "O": [[5.546, 4.998, 1.57], [11.243, 7.807, 1.827], [1.138, 6.662, 4.134], [9.365, 9.959, 5.355], [0.255, 10.793, 2.117], [4.192, 9.014, 4.128], [5.832, 0.524, 2.159], [7.633, 11.123, 11.475], [9.044, 8.661, 11.074], [8.275, 9.114, 2.234], [0.116, 2.354, 7.019], [7.584, 3.844, 2.957], [6.672, 5.677, 4.516], [2.796, 11.18, 0.651], [2.66, 5.828, 8.019], [9.728, 5.338, 2.005], [10.865, 4.134, 10.897], [7.703, 0.125, 6.565], [11.256, 10.831, 10.785], [2.446, 3.954, 4.738], [5.366, 10.728, 9.492], [0.971, 1.769, 11.196], [3.449, 1.986, 10.398], [11.21, 1.528, 4.137], [2.551, 8.337, 2.029], [3.667, 6.444, 4.146], [0.279, 10.559, 7.748], [1.489, 8.48, 8.813], [6.567, 7.024, 8.618], [1.068, 5.36, 1.642], [1.663, 1.789, 2.261], [8.948, 5.537, 9.273], [7.624, 7.557, 6.203], [3.413, 11.504, 3.476], [6.362, 10.519, 4.419], [6.285, 1.671, 9.151], [4.558, 5.259, 6.338], [5.016, 3.632, 3.874], [9.188, 10.462, 8.425], [11.186, 4.316, 3.911], [2.366, 7.77, 5.986], [1.312, 3.611, 9.089], [7.823, 5.515, 0.234], [3.291, 2.889, 7.249], [6.387, 9.643, 7.575], [4.242, 0.2, 6.965], [10.312, 1.674, 9.112], [5.517, 9.452, 1.627], [1.834, 1.286, 5.305], [0.665, 4.941, 6.38], [4.075, 2.527, 1.419], [10.046, 7.128, 4.132], [5.901, 2.537, 6.563], [9.534, 5.443, 6.575], [3.849, 5.945, 10.63], [1.384, 9.756, 4.338], [3.961, 8.15, 8.113], [6.779, 2.653, 0.457], [1.103, 6.386, 10.353], [7.113, 4.73, 7.052], [6.311, 8.247, 11.099], [8.835, 2.862, 5.029], [6.535, 1.824, 4.216], [3.664, 8.537, 10.593], [9.444, 7.9, 7.799]], "Ta": [[2.621, 1.469, 0.635], [5.05, 10.586, 3.09], [2.467, 8.246, 3.952], [11.357, 6.124, 2.758], [2.703, 7.008, 9.446], [7.635, 9.351, 0.461], [8.11, 6.253, 7.719]]}}, "run_times": ["melt and quench on the learned potential PET-MAD-S 1.6, 6 runs (98 to 103 atoms): 7,736 to 8,436 s each on 4 vCPUs (AMD EPYC).", "r²SCAN response to a field in our DFT code, 8 runs (98 to 101 atoms): 43 to 49 s each on one H100.", "r²SCAN+rVV10 relaxation in our DFT code, 4 runs (98 to 101 atoms): 97 to 617 s each on 8 vCPUs (AMD EPYC, Intel Xeon).", "r²SCAN+rVV10 force constants in our DFT code, along moves proposed by the learned potential PET-MAD-S 1.6, 4 runs (98 to 101 atoms): 234 to 574 s each on 8 vCPUs (AMD EPYC, Intel Xeon)."]}